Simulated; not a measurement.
{"formula": "Re2TeSeS2", "space_group": "P-1", "property": "one free layer's structure and bands, and the energy to peel it off the crystal", "method": {"name": "r²SCAN+rVV10, with HSE06 for the gap that is marked so", "program": "dft", "known_error": "In our tests its exfoliation energies lay within the wide scatter of measurements for three crystals and 35% under the one measurement for a fourth, the gaps of 11 monolayers were on average a fifth narrower than tunnelling spectra give on a substrate (which itself narrows them), and the ionisation energies of three dichalcogenides were within 0.15 eV of the usual values on a substrate, so that with the narrow gaps their affinities came out 0.4 to 0.6 eV too large, while wide-gap BN's ionisation energy was 1.5 eV too small. Those tests were all without HSE06."}, "notes": ["The layer's other figures leave out spin–orbit coupling.", "The shortest contact between the crystal's layers is S–S.", "The layer was relaxed with about 14 Å of vacuum between its images, keeping its symmetry, and wasn't tested for distortions or unstable vibrations. Its cell is converged to about 0.3% by its stress, with any steps made between relaxations in fixed cells.", "The space group and the ground state are the bulk crystal's, as are the sizes of the errors in the later notes, though their warnings about the method hold for the layer too.", "The remaining notes are on the crystal's structure and ground state.", "Without spin–orbit coupling, a narrow gap in r²SCAN+rVV10 of a compound of Sb, Te, Hg or Tl can be too wide as well as too narrow.", "With spin–orbit coupling a gap in r²SCAN+rVV10 is usually too narrow, so it needn't be nearer the real one than the gap without."], "caution": "Some of these results are doubtful; see the notes after them.", "structure": {"free_layer": {"layer_group_in_its_standard_setting": "p-1", "cell": {"a": 6.59, "b": 6.813, "gamma": 118.68}, "columns": ["element", "x", "y", "height_Å"], "atoms": [["Re", 0.572, 0.8214, -0.063], ["Re", 0.9913, 0.8013, -0.025], ["Re", 0.0087, 0.1987, 0.025], ["Re", 0.428, 0.1786, 0.063], ["Te", 0.821, 0.4089, -1.479], ["Te", 0.179, 0.5911, 1.479], ["Se", 0.3501, 0.4337, -1.394], ["Se", 0.6499, 0.5663, 1.394], ["S", 0.8573, 0.9434, -1.755], ["S", 0.3185, 0.8987, -1.496], ["S", 0.6815, 0.1013, 1.496], ["S", 0.1427, 0.0566, 1.755]], "relaxed_in": "r²SCAN+rVV10"}, "bulk_crystal": {"cell": {"a": 6.596, "b": 6.823, "c": 6.641, "alpha": 90.28, "beta": 103.78, "gamma": 118.67}, "sites": [["Re", "2i", 0.0103, 0.1994, 0.0039], ["Re", "2i", 0.4309, 0.1799, 0.0095], ["Te", "2i", 0.2515, 0.6257, 0.2309], ["Se", "2i", 0.2816, 0.4007, 0.7816], ["S", "2i", 0.2288, 0.0977, 0.2743], ["S", "2i", 0.2443, 0.8624, 0.7665]], "relaxed_in": "r²SCAN+rVV10", "starting_structure": "a calculated one from the Open Quantum Materials Database"}}, "values": {"exfoliation_energy_meV_per_Å2": 20.9, "exfoliation_energy_meV_per_atom": 69, "layer_band_gap_eV": 1.0, "layer_gap_is_direct": true, "layer_valence_top_at": "Γ", "layer_conduction_bottom_at": "Γ", "layer_band_gap_hse06_eV": 1.44, "layer_band_gap_with_spin_orbit_eV": 0.89, "layer_ionisation_energy_eV": 5.43, "layer_electron_affinity_eV": 4.42, "layer_magnetic_order": "none", "layer_thickness_between_outermost_nuclei_Å": 3.51, "layer_strain_when_freed_percent": -0.1, "layer_spacing_in_the_crystal_Å": 6.39, "shortest_contact_between_layers_Å": 3.65}, "ground_state": {"method": "r²SCAN+rVV10", "program": "dft", "energy_above_hull_meV_per_atom": 39, "magnetic_order": "none"}, "notes_on_the_results": {"notes": ["Where the edges lie is less sure than the gap, since other valleys may come close.", "In HSE06, by the DFT code, at the same positions and without spin–orbit coupling, the layer's gap is 1.44 eV, direct or nearly so. The crystal's gap in HSE06 is 1.34 eV.", "In the DFT code's r²SCAN+rVV10, the layer's gap is 0.89 eV with spin–orbit coupling and 1.00 eV without."]}, "run_times": {"this_property": ["r²SCAN+rVV10 single point, 8 runs (12 atoms): from 6 s (25 k-points, cell with vacuum) to 15 s (150 k-points) on 16 vCPUs (Intel Xeon), summing to 89 s.", "r²SCAN+rVV10 single point, 2 runs (12 atoms, cell with vacuum): 12 s (12 k-points) and 22 s (16 k-points) on 4 vCPUs (Intel Xeon).", "r²SCAN+rVV10 relaxation in a fixed cell, 5 runs (12 atoms, 25 k-points, cell with vacuum, 5 steps): 11 to 18 s each on 16 vCPUs (Intel Xeon), summing to 68 s.", "r²SCAN+rVV10 single point with band energies, 4 runs (12 atoms, 16 k-points, cell with vacuum): from 11 s (bands at 16 k-points) to 23 s (bands at 67 k-points) on 16 vCPUs (Intel Xeon), summing to 71 s.", "HSE06 single point with band energies (12 atoms, 16 k-points, bands at 1 k-point, cell with vacuum): 12 s on 32 vCPUs (AMD EPYC).", "HSE06 single point with band energies (12 atoms, 4×4×4 k-mesh, bands at 5 k-points): 58 s on 16 vCPUs (Intel Xeon).", "HSE06 single point (12 atoms, 4×4×4 k-mesh): 23 s on 16 vCPUs (Intel Xeon).", "r²SCAN+rVV10+SOC single point with band energies, 2 runs (12 atoms, 12 k-points, cell with vacuum): 19 s (bands at 12 k-points) and 22 s (with a search for the band edges over many further k-points) on 16 vCPUs (Intel Xeon).", "Together these used 1.7 vCPU-hours."]}}